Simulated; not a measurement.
{"formula": "Ca3Mn2Ge3O12", "space_group": "I4_1/a", "property": "refractive index and optical absorption", "method": {"name": "r²SCAN+U by independent particles, moved to HSE06's gap, without excitons, local fields, phonons or spin–orbit coupling", "program": "dft", "known_error": "We have no test on magnets, and in our tests on 54 other crystals with direct gaps over 1.2 eV, it missed the refractive index measured below the gap by 3% on average."}, "notes": ["The onsets share the error of HSE06's gap. In our tests on 44 magnetic insulators of 3d metals, HSE06 missed the measured gap, mostly an edge of absorption, by 0.7 eV on average, and was usually too wide.", "The remaining notes are on the crystal's structure and ground state.", "In our tests on oxides, the gap in r²SCAN with a U missed measured ones by 0.5 eV on average, and was about as often too wide as too narrow.", "r²SCAN+U can choose the wrong magnetic order, or give one to a crystal that really has none."], "caution": "Some of these results are doubtful; see the notes after them.", "values": {"refractive_index_at_long_wavelengths": 1.91, "electronic_permittivity": 3.65, "refractive_index_at_589_nm": 1.97, "refractive_index_at_589_nm_by_polarisation": {"across c": 1.97, "along c": 1.96}, "birefringence_at_long_wavelengths": 0.01, "birefringence_at_589_nm": 0.015, "abbe_number": 15, "onset_of_direct_absorption_at_1_per_μm_eV": 2.87, "onset_above_band_gap_eV": 0.0, "onset_of_direct_absorption_at_10_per_μm_eV": 2.99, "direct_absorption_at_589_nm_per_μm": 0, "efficiency_of_an_ideal_solar_cell_0.5_μm_thick_by_direct_absorption_percent": 4.2}, "measured": ["Measured: size of the birefringence 0.011 (tetragonal garnet, single crystal, at 632.8 nm, nz - ny, light along [100], low temperature antiferromagnetic state, approximate)."], "structure": {"origin_choice": 2, "cell": {"a": 12.323, "c": 12.368}, "sites": [["Ca", "8e", 0, 0.25, 0.3722], ["Ca", "16f", 0.1251, 0.0027, 0.7503], ["Mn", "8c", 0, 0, 0], ["Mn", "8d", 0, 0, 0.5], ["Ge", "4a", 0, 0.25, 0.125], ["Ge", "4b", 0, 0.25, 0.625], ["Ge", "16f", 0.1251, 0.4962, 0.7583], ["O", "16f", 0.0321, 0.4459, 0.8564], ["O", "16f", 0.0357, 0.0501, 0.3377], ["O", "16f", 0.0482, 0.1492, 0.0358], ["O", "16f", 0.0521, 0.3467, 0.5326], ["O", "16f", 0.1438, 0.0373, 0.5455], ["O", "16f", 0.1623, 0.4696, 0.0599]], "relaxed_in": "r²SCAN+U (U = 1.7 eV on Mn)", "starting_structure": "a measured one from the Crystallography Open Database"}, "ground_state": {"method": "r²SCAN+U", "program": "dft", "energy_above_hull_meV_per_atom": 0, "magnetic_order": "antiferromagnetic"}, "notes_on_the_results": {"notes": ["Every transition is moved up by 1.50 eV, which makes the least direct gap 2.87 eV, as in HSE06. That is also its band gap.", "The transition across r²SCAN+U's least direct gap, at Γ, is forbidden or nearly so: its Kane energy 2|p|²/m is under 0.01 eV. The first transition at that point whose mean Kane energy is 1 eV or more lies 3.05 eV higher.", "The polarisations' onsets lie close together: their spread, from where one reaches 1 per μm to where all do, is 0.03 eV.", "Up to 10 eV, the mean ε₂, smoothed by 0.1 eV, has peaks of 1.0 at 3.0 eV, 1.8 at 5.1 eV and 3.1 at 7.5 eV.", "Sunlight (AM1.5G) offers 2.6 mA/cm² above the band gap of 2.87 eV, of which a film 500 nm thick on a mirror, with no reflection at its front, absorbs 1.8. With only the radiative loss of a perfect absorber with that gap, a film's efficiency would be 4.2%. That is as uncertain as the absorption near the edge.", "The shift exceeds the gap that it corrects, so the strength of the absorption near the edge is uncertain. Where that absorption is strong, the index is uncertain too, even at long wavelengths. In a magnet one shift for all transitions is crude, and those within an ion's own shell, which colour many such crystals, are missing."]}, "run_times": {"this_property": ["HSE06 single point (80 atoms, 4 k-points, spin-polarised): 71 s on 32 vCPUs (AMD EPYC).", "r²SCAN+U single point with independent-particle optics (80 atoms, 45 k-points, 661 bands, k·p interpolation between the k-points, spin-polarised): 7.4 min on 16 vCPUs (AMD EPYC).", "r²SCAN+U single point with independent-particle optics (80 atoms, 45 k-points, 1 k-point for the optics, 198 empty bands, spin-polarised): 7.2 min on 16 vCPUs (AMD EPYC).", "Together these used 4.5 vCPU-hours."]}}